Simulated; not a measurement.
{"formula": "Ba5Ga5Si", "space_group": "P-6m2", "property": "electric field gradients and quadrupole couplings", "method": {"name": "r²SCAN", "program": "dft", "known_error": "In our tests on 74 crystals, 83 quadrupole couplings of various elements lay typically 10% from the measured ones, and within 25% four times in five, though small ones can be far off."}, "notes": ["The gradients are for atoms at rest. Vzz is the tensor's principal value of largest size. A coupling is the size of eQVzz/h, for the isotope's tabulated quadrupole moment Q (Stone, IAEA, INDC(NDS)-0833, 2021). A site's number counts its element's sites in the structure's order."], "caution": "Some of these results are doubtful; see the notes after them.", "structure": {"cell": {"a": 5.991, "c": 10.666}, "sites": [["Ba", "1a", 0, 0, 0], ["Ba", "2h", "1/3", "2/3", 0.3249], ["Ba", "2i", "2/3", "1/3", 0.2021], ["Ga", "2g", 0, 0, 0.3324], ["Ga", "3k", 0.8138, 0.1862, 0.5], ["Si", "1c", "1/3", "2/3", 0]], "relaxed_in": "r²SCAN", "starting_structure": "a calculated one from the Alexandria database"}, "values": {"sites": {"Ba1": {"Vzz_1e21_V_per_m2": -2.36, "asymmetry": 0.0, "isotope": "137Ba", "quadrupole_coupling_size_MHz": 13.4, "highest_NQR_line_MHz": 6.72}, "Ba2": {"Vzz_1e21_V_per_m2": -0.27, "asymmetry": 0.0, "isotope": "137Ba", "quadrupole_coupling_size_MHz": 1.54, "highest_NQR_line_MHz": 0.769}, "Ba3": {"Vzz_1e21_V_per_m2": -6.43, "asymmetry": 0.0, "isotope": "137Ba", "quadrupole_coupling_size_MHz": 36.7, "highest_NQR_line_MHz": 18.3}, "Ga1": {"Vzz_1e21_V_per_m2": 1.19, "asymmetry": 0.0, "Vzz_axis": "along c", "isotope": "69Ga", "quadrupole_coupling_size_MHz": 4.9, "highest_NQR_line_MHz": 2.45}, "Ga2": {"Vzz_1e21_V_per_m2": -3.1, "asymmetry": 0.21, "Vzz_axis": "along c", "isotope": "69Ga", "quadrupole_coupling_size_MHz": 12.8, "highest_NQR_line_MHz": 6.45}, "Si": {"Vzz_1e21_V_per_m2": -0.31, "asymmetry": 0.0}}}, "ground_state": {"method": "r²SCAN", "program": "dft", "energy_above_hull_meV_per_atom": 26, "magnetic_order": "none"}, "notes_on_the_results": {"notes": ["At Ga1, a coarser mesh of k-points changes the gradient by 11%.", "By Löwdin's projections, Ga1's p orbital along the axis of Vzz holds 0.73 electrons, and the two across it 0.73 each on average; Ga2's p orbital along the axis of Vzz holds 0.76 electrons, and the two across it 0.68 each on average. These counts move charge from anions to cations, so they compare only between sites with like neighbours, and to about 0.03 electron. In our tests an imbalance of under 0.2 electron followed the gradient poorly.", "At Ba1, Ba2, Ba3 and Si, a coarser mesh of k-points may change the gradient by up to a quarter, or by 0.04 × 10²¹ V/m² where it is small."]}, "run_times": {"this_property": ["r²SCAN single point with electric field gradients (11 atoms, 726 k-points): 15 s on 16 vCPUs (AMD EPYC).", "r²SCAN single point with electric field gradients (11 atoms, 405 k-points): 32 s on 4 vCPUs (AMD EPYC).", "r²SCAN single point (11 atoms, 405 k-points): 43 s on 4 vCPUs (AMD EPYC).", "Together these used 9.0 vCPU-minutes."]}}